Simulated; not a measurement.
{"step": "Sc(Me-amd)(Cp)* → Sc(Me-amd)* + (Cp)*", "abbreviations": {"Me-amd": "N,N'-dimethylacetamidinate, C4H9N2", "Cp": "cyclopentadienyl, C5H5"}, "face": "Al₃Sc(111)", "about": "Part of a network of reactions for the thermal atomic layer deposition of Al3Sc on itself. The slab was cut from the crystal at rev-vdW-DF2's lattice (a = 4.094 Å), and is 7.3 Å thick, with its lowest 50% of atoms held and Al and Sc outermost. In rev-vdW-DF2 it had the lowest surface energy of 9 endings of 5 low-index faces that aren't polar, each in its smallest cell, at chemical potentials midway between those of the film's equilibria with its two neighbouring solids. In rev-vdW-DF2's tests of this slab with Cl, CO and an adatom, a finer k-mesh than the energies' moved an energy of adsorption by up to 0.03 eV (2.3%), a wider cell (where the site was the same) by 0.04 eV (2.8%), and more held layers by 0.11 eV (7.6%), where the percentages are of those energies' mean size.", "method": "Plane-wave PAW DFT in our DFT code. rev-vdW-DF2 made the structures and vibrations, from starts that learned potentials proposed, and r²SCAN+rVV10, optB88-vdW and RPBE are single points on those structures. optB88-vdW is close kin to rev-vdW-DF2, so their agreement shows little, and RPBE has no dispersion, so it binds large fragments too weakly. A star marks what is adsorbed. Each fragment is alone in its cell on a clean face, where a film that grows is crowded and rough. Energies are electronic, with no zero-point energy unless they say so. The slab is Al84Sc28, with its lowest 56 atoms held, in a cell of 2.03 nm² by 25 Å, with a dipole correction. Its k-mesh is 2×2 shifted for structures and 2×2 shifted for energies, which are extrapolated from a Gaussian smearing of 0.2 eV. Each energy had a search for lower electronic states. rev-vdW-DF2's also tested for a magnet, and the other methods have spin only where it found one. Wavenumbers are with the slab held still, so by the reduced mass the stretch of a bond to one of its atoms is too low, by up to about half where that atom is much the lighter. Reactants and products are each at their lowest found, and apart, from runs that aren't among those timed here. Atoms count as bonded within 1.22 times the sum of their covalent radii plus 0.1 Å, and hollows of different stacking aren't told apart.", "search": "The learned potential PET-MAD began 32 scans, and refined the lowest. Another learned potential climbed from 32 copies of the lowest tops. DFT tried 3 of the lowest paths, and a lower one may exist. Moves between sites and conformers are taken to be faster than the step. One calculator jumped between all these structures, which is the likely cause of any warning on its trajectory's energy.", "known_errors": ["Against 15 barriers of small molecules on Ru, Rh, Ir and NiAl, derived from measurements (three are those of functionals that match molecular beams, one of them RPBE), the mean absolute error was 0.41 eV (46% of the mean size) in rev-vdW-DF2, 0.50 (55%) in r²SCAN+rVV10, 0.35 (39%) in optB88-vdW and 0.16 (18%) in RPBE. On average rev-vdW-DF2 put the 7 from the gas 0.56 eV (77%) too low, the 5 splittings on the surface 0.29 eV (31%) too low and the 3 recombinations 0.28 eV (22%) too high. In rev-vdW-DF2, 29 differences between them of over 0.2 eV (0.87 on average) were 58% off, and 86% had the right sign. So rev-vdW-DF2 missed our pass mark (0.2 eV and 25%, with differences under 50% off and 85% right in sign). RPBE met it. Trends between faces are barely tested. No measured case had a halogen, a precursor or a large ligand, or was on Mo or a silicide.", "In all 26 whole reactions that were checked against tabulated enthalpies (of metal halides, carbonyls and RuO₄), all four methods put the way from the gaseous precursor to the film too far uphill, by a mean 1.6 to 1.9 eV a molecule (47% to 57% of the mean size). Their spread doesn't show this error, and how it's shared among the steps is unknown.", "A random 162 steps were searched again on PET-MAD alone, about three times as hard and from another seed. In rev-vdW-DF2 its top was over 0.1 eV lower (about 14% of a typical barrier) in 24, and that much higher in 11. Only 10 of the lower ones were converged saddles that lead to the products, and those were at most 0.5 eV lower.", "As a test of the program alone, VASP made r²SCAN+rVV10 single points on the same structures for 1099 steps of smaller fragments without spin. Its barriers differed from our DFT code's by a mean 0.004 eV (0.6% of their mean size), and by at most 0.03."], "outcome": "The top is a saddle that was converged on DFT's forces, with a negative curvature along its mode. DFT relaxations from its two sides gave the structures before and after it. Those could stop at 0.05 eV/Å, so either may be a shelf and no true minimum. It's the highest point of a path of several stages, not all of which DFT followed.", "top_above_the_reactants_eV": {"rev-vdW-DF2": 1.42, "r²SCAN+rVV10": 1.55, "optB88-vdW": 1.5, "RPBE": 1.27, "range": "0.28 eV, 20% of their mean size (0.13 eV without RPBE)"}, "reaction_energy_eV": {"rev-vdW-DF2": 0.8, "r²SCAN+rVV10": 0.85, "optB88-vdW": 0.89, "RPBE": 0.67, "range": "0.22 eV, 27% of their mean size (0.09 eV without RPBE)", "signs": "agree"}, "rates": {"about": "By transition-state theory, at kT/h over the highest in free energy of the top and the two sides, with no tunnelling, diffusion or count of equivalent paths. Where two fragments meet, a constant is per site, and is to be multiplied by both coverages. The adsorbate's atoms vibrate harmonically on a rigid slab, with imaginary modes and those under 50 cm⁻¹ raised to that, which understates the entropy of what is loosely bound.", "°C": [200, 300, 400], "forward": {"rev-vdW-DF2_zero_point_change_to_the_top_eV": -0.02, "rev-vdW-DF2_prefactor_over_the_top_at_300_°C_per_s": "1.4e+13", "log10_rate_constant_per_s": {"rev-vdW-DF2": [-1.8, 0.8, 2.7], "r²SCAN+rVV10": [-3.2, -0.3, 1.7], "optB88-vdW": [-2.6, 0.2, 2.1], "RPBE": [-0.2, 2.2, 3.8], "range": [3.0, 2.5, 2.1], "range_without_RPBE": [1.4, 1.1, 1.0]}}, "backward": {"rev-vdW-DF2_zero_point_change_to_the_top_eV": 0.0, "rev-vdW-DF2_prefactor_over_the_top_at_300_°C_per_s": "2.1e+12", "log10_rate_constant_per_s": {"rev-vdW-DF2": [5.7, 6.9, 7.7], "r²SCAN+rVV10": [4.8, 6.1, 7.1], "optB88-vdW": [5.8, 6.9, 7.8], "RPBE": [6.0, 7.1, 7.9], "range": [1.2, 1.0, 0.8], "range_without_RPBE": [1.0, 0.8, 0.7]}}}, "in_rev-vdW-DF2": {"apart": {"Sc(Me-amd)(Cp)*": "Sc to 3 Al and 1 Sc; N to 1 Sc", "Sc(Me-amd)*": "Sc to 3 Al", "(Cp)*": "C to 1 Sc (×5)"}, "along_the_path": {"before": {"eV_against_the_top_on_the_structures_mesh": -0.68, "parting_Sc1–C17_Å": 2.6, "bonded": "Sc to 3 Al and 1 Sc; C to 1 Sc (×5)"}, "top": {"eV_against_the_top_on_the_structures_mesh": 0.0, "parting_Sc1–C17_Å": 4.2, "bonded": "Sc to 1 Al and 1 Sc; C to 1 Sc (×5)"}, "after": {"eV_against_the_top_on_the_structures_mesh": -0.56, "parting_Sc1–C17_Å": 5.75, "bonded": "Sc to 3 Al; C to 1 Sc (×5)"}}, "at_the_top": {"bonds_to_the_slab_Å": {"Sc1–Al(s)": [2.64], "Sc1–Sc(s)": [3.49], "C17–Sc(s)": [2.54], "C19–Sc(s)": [2.56], "C21–Sc(s)": [2.55], "C23–Sc(s)": [2.55], "C25–Sc(s)": [2.53]}, "own_bonds_Å": {"Sc1–N6": 2.1, "C2–N6": 1.45, "Sc1–C7": 2.48, "N6–C7": 1.35, "C7–C8": 1.5, "Sc1–N12": 2.11, "C7–N12": 1.34, "N12–C13": 1.45, "C17–C19": 1.42, "C19–C21": 1.42, "C21–C23": 1.42, "C17–C25": 1.42, "C23–C25": 1.42}, "bader_charge_e": 0.2, "bader_charges_e": {"Sc1": 1.49, "C2": 0.34, "N6": -1.22, "C7": 0.94, "C8": 0.0, "N12": -1.22, "C13": 0.35, "C17": -0.15, "C19": -0.16, "C21": -0.18, "C23": -0.17, "C25": -0.16}, "work_function_eV": {"clean": 4.43, "with_it": 3.64}, "d_band_centre_of_the_bonded_atoms_when_clean_eV": 1.96, "largest_move_of_a_slab_atom_Å": 0.5, "wavenumbers_cm-1": "40i 19 31 37 46 56 73 76 80 103 160 165 168 188 204 242 246 256 261 280 347 373 527 555 562 591 592 746 763 773 787 815 818 850 860 931 991 995 998 1041 1046 1047 1079 1087 1107 1111 1134 1194 1240 1337 1339 1343 1361 1386 1407 1409 1410 1411 1436 1436 1443 1447 1452 1472 2893 2894 2924 2945 2949 3010 3015 3019 3061 3098 3110 3121 3127 3134", "structure_Å": "Sc1 0.00 0.00 2.17; C2 2.81 -1.33 3.59; H3 3.06 -1.37 4.66; H4 3.08 -2.29 3.13; H5 3.43 -0.56 3.12; N6 1.41 -0.98 3.39; C7 0.42 -1.81 3.81; C8 0.69 -3.18 4.36; H9 -0.12 -3.51 5.03; H10 1.64 -3.22 4.90; H11 0.74 -3.89 3.52; N12 -0.81 -1.34 3.58; C13 -1.99 -2.15 3.84; H14 -2.87 -1.61 3.48; H15 -2.12 -2.34 4.92; H16 -1.96 -3.12 3.31; C17 2.93 2.97 2.65; H18 2.67 1.92 2.80; C19 4.25 3.47 2.53; H20 5.17 2.90 2.61; C21 4.17 4.89 2.43; H22 5.01 5.58 2.44; C23 2.80 5.26 2.49; H24 2.41 6.27 2.54; C25 2.03 4.07 2.61; H26 0.95 4.02 2.74; Sc(s) 1.93 -1.72 -0.17; Al(s) -0.25 0.15 -0.45; Sc(s) 3.09 3.97 0.31"}}, "notes": ["Whatever has over nine atoms other than H is in a wider cell than the rest. Each energy is taken against its own cell's clean slab."], "run_times": ["a search for a fragment's poses with the learned potential PET-MAD (138 atoms): 1,707 s on 16 vCPUs (AMD EPYC).", "a search for a step's saddles with the learned potential PET-MAD (138 atoms): 2,703 s on 16 vCPUs (AMD EPYC).", "rev-vdW-DF2 search for a saddle and its ends in our DFT code, with the learned potential PET-MAD choosing the steps, 2 runs (138 atoms): 1,544 to 1,911 s each on 16 vCPUs (AMD EPYC).", "rev-vdW-DF2 relaxation of a slab in our DFT code (112 atoms): 53 s on 16 vCPUs (AMD EPYC).", "rev-vdW-DF2 single point on a slab in our DFT code, with a search for lower electronic states, 3 runs (112 to 138 atoms): 30 to 324 s each on 16 vCPUs (AMD EPYC).", "r²SCAN+rVV10 single point on a slab in our DFT code, with a search for lower electronic states, 2 runs (112 to 138 atoms): 113 to 126 s each on 16 vCPUs (AMD EPYC).", "optB88-vdW single point on a slab in our DFT code, with a search for lower electronic states, 2 runs (112 to 138 atoms): 43 to 76 s each on 16 vCPUs (AMD EPYC).", "RPBE single point on a slab in our DFT code, with a search for lower electronic states, 2 runs (112 to 138 atoms): 31 to 33 s each on 16 vCPUs (AMD EPYC).", "searches for saddles and their ends with a learned potential, and not DFT (138 atoms): 35 s on one shared H100.", "rev-vdW-DF2 force constants of an adsorbate by finite differences in our DFT code, 5 runs (138 atoms): 562 to 1,080 s each on 16 vCPUs (AMD EPYC, Intel Xeon)."]}